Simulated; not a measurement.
{"formula": "BaAu5In", "space_group": "R-3m", "property": "relaxed structure and formation energy", "method": {"name": "r²SCAN", "program": "dft", "known_error": "On alloys and other crystals with few anions or none in our tests, it missed measured formation enthalpies by 0.05 eV per atom and volumes by 1.5% on average. Its competing phases and elements may have used any of our builds. Put on one zero, their energies agreed within 0.13 meV per atom in nine of ten, but about one magnetic run in fifty ended in another state."}, "notes": ["A learned potential took the relaxation's first steps, and DFT finished it. No distortion of lower symmetry was looked for, except any that an order of spins or orbitals brings, so the crystal may be unstable against one.", "The values with spin–orbit coupling rest on a further run, with no atom moved. All the others leave it out.", "The hull is built from a list of measured and predicted phases of these elements, in the same method. Most of those were relaxed by a learned potential and then loosely by DFT, which in a few left the potential's cell as it was.", "In our tests the cohesive energies of 22 transition metals missed by 0.4 eV per atom on average, and a compound carries its elements' errors in proportion.", "The states at the Fermi level are averaged over about 0.1 eV.", "A label such as Ba1 counts that element's sites, in the structure's order.", "The formation energy is relative to bcc Ba, fcc Au and tetragonal In."], "values": {"formation_energy_eV_per_atom": -0.481, "energy_above_hull_meV_per_atom": 9, "cohesive_energy_eV_per_atom": 3.56, "band_gap_eV": 0.0, "states_at_fermi_level_per_eV_per_atom": 0.28, "unenhanced_sommerfeld_coefficient_mJ_per_K2_per_mol_of_atoms": 0.66, "density_g_per_cm3": 13.34, "volume_Å3_per_atom": 21.99, "magnetic_order": "none", "formation_energy_with_spin_orbit_eV_per_atom": -0.476, "band_gap_with_spin_orbit_eV": 0.0, "states_at_fermi_level_with_spin_orbit_per_eV_per_atom": 0.31, "dimensions_of_bonding": 3, "is_polar": false, "nearest_neighbours_Å": {"Au–In": 2.69, "Au–Au": 2.83, "Ba–Au": 3.27}, "neighbours": {"Ba1": "12 Au (6 at 3.34 and 6 at 3.53 Å) and 6 In at 3.82 Å", "Ba2": "18 Au (6 at 3.27 and 12 at 3.73 Å) and 2 In at 3.57 Å", "Au1": "9 Au (3 at 2.91, 3 at 2.95 and 3 at 3.27 Å) and 3 Ba at 3.27 Å", "Au2": "1 In at 2.69 Å, 3 Au at 2.93 Å and 3 Ba at 3.34 Å", "Au3": "7 Au at 2.83 to 2.95 Å, 2 In at 3.05 Å and 3 Ba (1 at 3.53 and 2 at 3.73 Å) [icosahedron]", "In": "7 Au (1 at 2.69 and 6 at 3.05 Å) and 4 Ba (1 at 3.57 and 3 at 3.82 Å) [3 more Au at 3.51 Å]"}, "lowest_mixture_of_other_formulas": [{"formula": "BaAu5In2", "space_group": "Pnma", "share_of_atoms": 0.571, "formation_energy_eV_per_atom": -0.493, "structure_is_by_analogy": true}, {"formula": "BaAu5", "space_group": "P6/mmm", "share_of_atoms": 0.429, "formation_energy_eV_per_atom": -0.486, "structure_is_from": "the Materials Project"}], "energy_above_that_mixture_meV_per_atom": 9}, "structure": {"cell": {"a": 5.657, "c": 33.327}, "sites": [["Ba", "3a", 0, 0, 0], ["Ba", "3b", 0, 0, 0.5], ["Au", "6c", 0, 0, 0.166], ["Au", "6c", 0, 0, 0.3124], ["Au", "18h", 0.1666, 0.8334, 0.7604], ["In", "6c", 0, 0, 0.393]], "relaxed_in": "r²SCAN", "before_relaxation": {"source": "a calculated one, made by putting other elements into a structure from the Materials Project or the Crystallography Open Database and relaxing it with the learned potential PET-OMat", "space_group": "R-3m", "cell": {"a": 5.688, "c": 33.833}, "sites": [["Ba", "3a", 0, 0, 0], ["Ba", "3b", 0, 0, 0.5], ["Au", "6c", 0, 0, 0.1657], ["Au", "6c", 0, 0, 0.3112], ["Au", "18h", 0.1665, 0.8335, 0.7611], ["In", "6c", 0, 0, 0.3918]]}}, "notes_on_the_results": {"notes": ["Another structure of this formula, one built by analogy with a form of SrAu₅In, in space group I-4m2, lies 13 meV per atom above the crystal.", "No lower state came from starting with parallel spins.", "It has no gap, as the valence and conduction bands overlap, by at least 0.37 eV.", "With spin–orbit coupling it has no gap, as the valence and conduction bands overlap by at least 0.39 eV. Without it there is none, as they overlap by at least 0.37 eV. The two overlaps come from different k-points, so a change in them needn't all be the coupling's."]}, "run_times": {"relaxation_and_ground_state": ["The learned potential PET-MAD, first guess at the structure, which DFT may not use (14 atoms): 11 s on 4 vCPUs (Intel Xeon).", "r²SCAN single point, 4 runs (14 atoms): from 14 s (128 k-points, light settings) to 28 s (128 k-points, spin-polarised, light settings) on 4 vCPUs (AMD EPYC), summing to 81 s.", "r²SCAN single point (14 atoms, 392 k-points): 13 s on 16 vCPUs (AMD EPYC).", "r²SCAN relaxation (14 atoms, 196 k-points, 5 steps): 16 s on 16 vCPUs (AMD EPYC).", "r²SCAN single point with band energies, 4 runs (14 atoms, 196 k-points): from 13 s (bands at 30 k-points) to 53 s (bands at 302 k-points) on 16 vCPUs (AMD EPYC), summing to 97 s.", "r²SCAN single point with density of states (14 atoms, 64 k-points, 512-point k-mesh for the density of states): 13 s on 16 vCPUs (AMD EPYC).", "r²SCAN+SOC single point with density of states (14 atoms, 64 k-points, 512-point k-mesh for the density of states): 33 s on 16 vCPUs (AMD EPYC).", "r²SCAN+SOC single point with band energies (14 atoms, 64 k-points, bands at 10 k-points): 18 s on 16 vCPUs (AMD EPYC).", "Together these used 57 vCPU-minutes."]}}